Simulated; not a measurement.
{"property": "binding energies and charge levels of a defect pair", "host": "crystalline InGaZnO₄, with Ga and Zn ordered in rows", "formula": "InGaZnO4", "space_group": "P2/m", "defect": "Si on a site of Ga next to Si on a site of Ga", "symbol": "Si_Ga–Si_Ga", "method": "The defects' values and the gaps are calculated by DFT, and not measured. The main ones are the hybrid HSE06's, with PBE0's and r²SCAN's beside them where those were obtained. The program is the DFT code, a plane-wave PAW code, at 420 eV, with one mean-value k-point in each supercell. In every functional the cell is held at r²SCAN's lattice, and the host's sites and the distances between them are r²SCAN's. At each charge r²SCAN relaxed many starts in the small cell (sites, bonds made or broken, spins and random moves), and the best of those in the main cell. HSE06 then relaxed the best few at the charges that might be stable, with further starts where a carrier might settle on one atom. PBE0, whose gap is wider, relaxed HSE06's lowest states again. Charged cells have Kumagai and Oba's correction (Phys. Rev. B 89, 195205), by our own code, with the static permittivity. Band edges are the perfect crystal's in the same functional, a hybrid's from a coarse mesh plus r²SCAN's change to a fine one, and they aren't shifted to the measured gap. As a check of the size, r²SCAN's lowest structures were relaxed again in the large cell. There is no spin–orbit coupling, dispersion term or vibrational energy. Each run's spin is collinear and fixed. Open shells with no net spin were tried only on dangling bonds in a covalent crystal, or where some moments had turned over by themselves. Holes on separate anions were mostly tried only with parallel spins, so their net spin is undecided.", "known_error": "Against 60 measured levels of pairs, most of them in Si and none a deep one in an oxide, this method's HSE06 missed by 0.09 eV on average and by at most 0.42, so close levels or spins may be in the wrong order, and 14 of the 60 came out metastable or at or beyond a band's edge. Against 18 measured binding energies HSE06 missed by 0.21 eV on average and by at most 0.74, nearly always binding too strongly. Other functionals' values weren't checked against measurements. Levels in wide-gap oxides and nitrides are probably less sure, since they move with the share of exact exchange. The large cell moved about 95% of r²SCAN's levels and bindings by 0.09 eV or less, though it tends to move a layered host's further. Searching 61 defects again, with three times the random moves, found a lower state in HSE06 for 5 of them, by 0.2 to 0.5 eV, and at 7 of 183 stable charges.", "definitions": "The two parts are nearest neighbours of their kinds of site, and an interstitial lies beside its partner or on an atom beside it. A binding energy is the separate parts' energy less the pair's, so it's positive where they attract. At a fixed charge the parts share it in the cheapest way that their counted states allow, which may leave a hole (h⁺) or an electron (e⁻) to the crystal. At a given Fermi level each has its own stable charge, and electrons come and go at that level. A neutral defect is the lowest of its neutral state and its charged ones with their carriers given to the crystal, at the band's edge or self-trapped. Each charge has the lowest sites, shape and spin that were found for it, so a level may join states on unlike sites. Levels are thermodynamic. Stable charges, structures and unlabelled values are HSE06's. A level at or just beyond an edge is of a localised state, and may lie inside the real gap, above all where HSE06's is too narrow. Another functional's values are for the same charges, from its own valence band, and may lie outside its own gap. They're left out where no such state was obtained in it, or its lowest isn't counted. A state isn't counted if a carrier has over 30% of its weight spread on the far half of the atoms, so shallow, hydrogen-like levels are missing, and such a donor or acceptor shows as charged across the gap. Nor is one in which the host breaks down at an extreme charge, by joining its anions with more holes than the parts bring or by further atoms leaving their sites, though most that have a milder charge's shape do count, as do most pairs with v_O at +2. Such states weren't searched in full. A state's energy is its cell's less the perfect cell's, with its electrons exchanged at the valence band's top and no reservoir for its atoms. Its nearest atoms are in Å from its middle. An atom's moment is the spin in its share of the cell, which can be a neighbour's dangling bond's. A small v is a vacancy.", "notes_with_values_in_HSE06_unless_they_name_another_method": [], "band_gap_eV": {"HSE06": 2.98, "PBE0": 3.68, "r2SCAN": 1.78}, "binding_energies": {"at_fixed_charge": [{"reaction": "Si_Ga(+1) + Si_Ga(+1) → Si_Ga–Si_Ga(+2)", "binding_eV": {"HSE06": 0.09, "PBE0": 0.09, "r2SCAN": 0.1, "r2SCAN_in_the_large_cell": 0.08}}], "by_fermi_level_in_HSE06": [{"fermi_level": "the valence band's top", "reaction": "Si_Ga(+1) + Si_Ga(+1) → Si_Ga–Si_Ga(+2)", "binding_eV": {"HSE06": 0.09}}, {"fermi_level": "mid-gap", "reaction": "Si_Ga(+1) + Si_Ga(+1) → Si_Ga–Si_Ga(+2)", "binding_eV": {"HSE06": 0.09}}, {"fermi_level": "the conduction band's bottom", "reaction": "Si_Ga(+1) + Si_Ga(+1) → Si_Ga–Si_Ga(+2)", "binding_eV": {"HSE06": 0.09}}], "between_neutral_defects_in_HSE06": {"binding_eV": {"HSE06": 0.09}, "with_their_carriers_in_the_crystal": ["Si_Ga–Si_Ga(+2)", "Si_Ga(+1)"]}, "further_apart_in_r2SCAN": {"charge": 2, "about": "Some pairings beyond nearest neighbours, on the nearest pair's kinds of site, each relaxed once at its spin, with no search. A negative energy means that it's bound more strongly.", "pairings": [{"sites_apart_Å": 4.51, "energy_above_the_nearest_pair_eV": {"r2SCAN": 0.53}}, {"sites_apart_Å": 4.61, "energy_above_the_nearest_pair_eV": {"r2SCAN": 0.41}}]}}, "stable_charges_in_HSE06": [2], "charge_transition_levels": [], "parts_alone": {"Si_Ga": {"stable_charges_in_HSE06": [1], "charge_transition_levels": []}}, "states": [{"method": "HSE06", "charge": 2, "stable_for_fermi_levels_eV": [0.0, 2.98], "net_spin_μB": 0, "structure": "One Si lies 0.36 Å from a 5-fold site of Ga, with 4 O at 1.62 to 1.66 Å. One Si lies 0.36 Å from a 5-fold site of Ga, with 4 O at 1.62 to 1.66 Å. Those two atoms are 3.67 Å apart.", "energy_eV": {"HSE06": 6284.714}, "of_which_Kumagai_Oba_correction_eV": 0.413, "nearest_atoms": ["Si -0.80 -0.46 1.59", "Si 0.80 0.46 -1.59", "O -0.58 -0.33 -1.24", "O 0.58 0.33 1.24", "O 0.87 0.50 -3.24", "O -0.87 -0.50 3.24", "O -2.16 0.36 1.09", "O 0.77 2.05 -1.10", "O 2.16 -0.36 -1.09", "O -0.77 -2.05 1.10"]}], "search": {"charges_tried": [0, 1, 2], "r2SCAN_relaxations_in_the_small_cell": 150, "r2SCAN_relaxations_in_the_main_cell": 3, "HSE06_relaxations": 1}, "host_crystal": {"lattice": "relaxed in r²SCAN", "primitive_cell_Å": ["6.6339 0.0247 0.0277", "-1.6478 2.8541 0.0000", "1.6985 0.9806 8.6079"], "atoms_Å": ["Ga 1.6543 2.8578 0.0470", "In 1.6927 2.8800 5.5759", "Ga 0.0327 1.9216 2.4968", "O 1.6350 2.8467 2.2002", "O 0.0520 1.9327 0.3436", "O 6.6606 1.9428 4.4664", "O 5.0066 0.9878 6.7130", "Zn 1.6929 0.9774 8.5639", "In 5.0097 2.8923 5.5897", "Zn 3.3403 1.9285 2.5878", "O 5.0529 2.9173 2.3209", "O 3.2680 1.8868 0.2505", "O 3.3670 1.9440 4.5695", "O 1.6662 0.9620 6.5822"], "static_permittivity_in_r2SCAN_xx_yy_zz": [9.2, 9.1, 17.2], "supercells": {"small": {"atoms": 84, "nearest_image_Å": 9.9}, "main": {"atoms": 168, "nearest_image_Å": 13.2, "matrix": [[-2, -3, 1], [0, 3, -1], [-1, -3, -1]], "k_point": [0.147, 0.187, -0.292]}, "large": {"atoms": 336, "nearest_image_Å": 17.3}}}, "run_times": ["search of many r²SCAN relaxations, four at a time, in the small cell, 5 runs (84 atoms): 969 to 1,475 s each on 16 vCPUs (AMD EPYC).", "r²SCAN relaxation, in the main cell, 6 runs: 82 to 158 s each on 8 vCPUs (AMD EPYC).", "HSE06 band edges, in the primitive cell (14 atoms): 20 s on 32 vCPUs (AMD EPYC).", "r²SCAN band edges, in the primitive cell, 2 runs (14 atoms): 8 to 75 s each on 32 vCPUs (AMD EPYC).", "HSE06 relaxation, in the main cell, 2 runs: 7 to 8 s each on one H100.", "r²SCAN relaxation, in the large cell: 64 s on 32 vCPUs (AMD EPYC).", "r²SCAN relaxation, in the large cell: 7 s on one H100.", "PBE0 relaxation, in the main cell, 2 runs: 7 s each on one H100.", "PBE0 band edges, in the primitive cell (14 atoms): 19 s on 32 vCPUs (AMD EPYC)."]}